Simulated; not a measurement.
{"formula": "Ta6NbFe5", "space_group": "Immm", "property": "relaxed structure and formation energy", "method": {"name": "r²SCAN", "program": "our DFT code", "known_error": "On magnetic metals in our tests, it missed measured formation enthalpies by 0.08 eV per atom and volumes by 2% on average. Its competing phases and elements may have used any of our builds. Put on one zero, their energies agreed within 0.13 meV per atom in nine of ten, but about one magnetic run in fifty ended in another state."}, "notes": ["A learned potential took the relaxation's first steps, and DFT finished it. No distortion of lower symmetry was looked for, except any that an order of spins or orbitals brings, so the crystal may be unstable against one.", "The values with spin–orbit coupling rest on a further run, with no atom moved and the spins started along c. All the others leave it out. In our tests on six compounds, our DFT code and VASP differed by 0.01 eV per atom on average in the coupling's effect on the formation energy.", "The hull is built from a list of measured and predicted phases of these elements, in the same method. Most of those were relaxed by a learned potential and then loosely by DFT, which in a few left the potential's cell as it was.", "In our tests the cohesive energies of 22 transition metals missed by 0.4 eV per atom on average, and a compound carries its elements' errors in proportion.", "The states at the Fermi level are averaged over about 0.1 eV.", "A label such as Ta1 counts that element's sites, in the structure's order.", "The formation energy is relative to bcc Ta, bcc Nb and ferromagnetic bcc Fe.", "Our list of phases has no other structure of this formula, so none was compared.", "r²SCAN puts the magnetic metals Cr, Fe and Co too low in energy beside many of their compounds, so one that has been made can seem unstable, most of all where that element is among its competing phases. In our tests, the formation energies of CoSb, Co₂P, Zr₂Co, HfCo₂, FeGe, FeSi and Cr₃Si lay about 0.1 to 0.2 eV per atom above measured ones, but those of Pt's alloys with Cr or Fe (CrPt₃, FePt, FePt₃ and Fe₃Pt) lay about as far below.", "r²SCAN can give a metal moments that are too large, or that the real one lacks, and can choose the wrong order."], "caution": "Some of these results are doubtful; see the notes after them.", "structure": {"cell": {"a": 4.388, "b": 6.207, "c": 13.167}, "sites": [["Ta", "4g", 0, 0.2585, 0], ["Ta", "8l", 0, 0.2458, 0.3301], ["Nb", "2b", 0, 0.5, 0.5], ["Fe", "2c", 0.5, 0.5, 0], ["Fe", "4i", 0, 0, 0.1687], ["Fe", "4j", 0.5, 0, 0.3313]], "relaxed_in": "r²SCAN", "before_relaxation": {"source": "a calculated one from the Alexandria database", "space_group": "Immm", "cell": {"a": 4.391, "b": 6.22, "c": 13.15}, "sites": [["Ta", "4g", 0, 0.2582, 0], ["Ta", "8l", 0, 0.2457, 0.3304], ["Nb", "2b", 0, 0.5, 0.5], ["Fe", "2c", 0.5, 0.5, 0], ["Fe", "4i", 0, 0, 0.1698], ["Fe", "4j", 0.5, 0, 0.331]]}}, "values": {"formation_energy_eV_per_atom": 0.01, "energy_above_hull_meV_per_atom": 91, "cohesive_energy_eV_per_atom": 6.45, "band_gap_eV": 0.0, "states_at_fermi_level_per_eV_per_atom": 0.78, "unenhanced_sommerfeld_coefficient_mJ_per_K2_per_mol_of_atoms": 1.83, "density_g_per_cm3": 13.5, "volume_Å3_per_atom": 14.94, "magnetic_order": "ferromagnetic", "kind_of_order_is_decided_in_this_method": false, "net_moment_μB_per_formula_unit": 4.41, "formation_energy_with_spin_orbit_eV_per_atom": -0.002, "band_gap_with_spin_orbit_eV": 0.0, "states_at_fermi_level_with_spin_orbit_per_eV_per_atom": 0.77, "dimensions_of_bonding": 3, "is_polar": false, "nearest_neighbours_Å": {"Ta–Fe": 2.62, "Ta–Nb": 2.72}, "neighbours": {"Ta1": "6 Fe (2 at 2.66, 2 at 2.68 and 2 at 2.74 Å), 2 Nb at 2.72 Å and 6 Ta (1 at 3.00, 4 at 3.13 and 1 at 3.21 Å)", "Ta2": "7 Fe at 2.62 to 2.71 Å, 1 Nb at 2.74 Å and 6 Ta at 3.04 to 3.16 Å", "Nb": "8 Ta (4 at 2.72 and 4 at 2.74 Å) and 6 Fe (2 at 3.10 and 4 at 3.12 Å)", "Fe1": "8 Ta (4 at 2.66 and 4 at 2.71 Å), 2 Nb at 3.10 Å and 4 Fe at 3.12 Å", "Fe2": "8 Ta (2 at 2.62, 4 at 2.70 and 2 at 2.74 Å), 4 Fe (2 at 3.07 and 2 at 3.10 Å) and 2 Nb at 3.12 Å", "Fe3": "8 Ta (2 at 2.65, 4 at 2.67 and 2 at 2.68 Å) and 6 Fe (2 at 3.07, 2 at 3.10 and 2 at 3.12 Å)"}, "lowest_mixture_of_other_formulas": [{"formula": "Ta7Fe6", "space_group": "R-3m", "share_of_atoms": 0.903, "formation_energy_eV_per_atom": -0.089, "structure_is_from": "the Materials Project"}, {"formula": "Ta3Nb13", "space_group": "Amm2", "share_of_atoms": 0.062, "formation_energy_eV_per_atom": -0.003, "structure_is_from": "Alexandria"}, {"formula": "TaNb15", "space_group": "Cmmm", "share_of_atoms": 0.035, "formation_energy_eV_per_atom": -0.001, "structure_is_by_analogy": true}], "energy_above_that_mixture_meV_per_atom": 91}, "notes_on_the_results": {"notes": ["The magnetic order is undecided, since the lowest states are too close to rank with confidence."]}, "run_times": {"relaxation_and_ground_state": ["The learned potential PET-OMat, first guess at the structure, which DFT may not use (12 atoms): 8 s on 4 vCPUs (AMD EPYC).", "Our DFT code, r²SCAN single point, 2 runs (12 atoms): 10 s (243 k-points, light settings) and 15 s (48 k-points, spin-polarised) on 4 vCPUs.", "Our DFT code, r²SCAN single point, 39 runs (spin-polarised): from 5 s (12 atoms, 243 k-points, light settings) to 78 s (24 atoms, 150 k-points, light settings) on 16 vCPUs, summing to 16 min.", "Our DFT code, r²SCAN relaxation, 4 runs (spin-polarised, 5 steps): from 17 s (12 atoms, 192 k-points) to 2.3 min (24 atoms, 120 k-points) on 16 vCPUs, summing to 4.5 min.", "Our DFT code, r²SCAN single point, 2 runs (12 atoms, spin-polarised, light settings): 14 s (243 k-points) and 21 s (240 k-points) on 16 vCPUs.", "Our DFT code, r²SCAN single point with band energies (12 atoms, 480 k-points, bands at 220 k-points, spin-polarised): 47 s on 16 vCPUs (Intel Xeon).", "Our DFT code, r²SCAN single point with density of states (12 atoms, 135 k-points, 1,080-point k-mesh for the density of states, spin-polarised): 14 s on 16 vCPUs (AMD EPYC).", "Our DFT code, r²SCAN+SOC single point with density of states (12 atoms, 135 k-points, 1,080-point k-mesh for the density of states): 95 s on 16 vCPUs (Intel Xeon).", "Together these used 6.3 vCPU-hours."]}}